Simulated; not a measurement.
{"formula": "GaCr2O6", "space_group": "P4_2/mnm", "property": "optical response and colour of a metal", "method": {"name": "r²SCAN+U (U = 1 eV on Cr)", "program": "dft", "known_error": "In our tests on 21 metals, its reflectance near 633 nm missed the measured one by 4 percentage points in the median, but by 19 to 28 in copper, TiN and AuAl₂, and in an earlier test by 38 in VN."}, "notes": ["The spectrum is that of independent particles, without local fields or spin–orbit coupling. The free electrons' damping isn't calculated, but taken as 0.1 eV. The transitions between bands are smeared by 0.1 eV, and their lifetimes, which would smooth peaks and dips, are left out.", "A reflectance is a flat surface's at normal incidence, and the colour is that of its mirror reflection in daylight. They and ε are means over polarisations. The film is free-standing and has that mean ε, and the sunlight is AM1.5G. The sphere is far smaller than the wavelength, and a value for a range is a mean over photon energy. The dip is the lowest clear local minimum from 390 to 750 nm, and its place is only rough.", "These are the figures of the magnetic order that is given, and can change much with that order. The plasma energy and colour can be far off if the moments are false.", "The lowest plasmon is taken as the first energy at which ε₁ rises through zero with an ε₂ under 2, or under 5 if that zero is sharp. The strongest peak of energy loss can lie far higher. Over 8 eV ε₁ often grazes zero, so the plasmon can be many eV wide, and another zero could have counted. Its energy hasn't been tested against measurement.", "The remaining notes are on the crystal's structure and ground state.", "r²SCAN+U can choose the wrong magnetic order, or give one to a crystal that really has none."], "caution": "The crystal's structure or ground state is in some doubt; see the notes after the results.", "values": {"unscreened_plasma_energy_of_free_electrons_eV": 1.4, "least_unscreened_plasma_energy_over_polarisations_eV": 1.3, "polarisation_of_plasmon_and_onset": "along c", "lowest_plasmon_eV": 10.12, "interband_onset_eV": null, "reflectance_percent": {"450 nm": 15, "550 nm": 8, "633 nm": 17, "650 nm": 21}, "permittivity_at_633_nm": {"ε1": 0.68, "ε2": 2.5}, "dip_in_reflectance": {"wavelength_nm": 550, "reflectance_percent": 8}, "interband_ε2": {"0.5 eV": 17, "0.75 eV": 18, "1 eV": 17, "1.25 eV": 10, "1.5 eV": 7.7, "2 eV": 2.3, "3 eV": 1.5, "5 eV": 5.8}, "colour_CIELAB": {"L*": 38, "a*": 17, "b*": -13, "C*": 21}, "sunlight_absorbed_by_an_opaque_piece_percent": 69, "daylight_through_a_10_nm_film_percent": 84, "width_of_hyperbolic_range_eV": 0.0, "absorption_of_a_small_sphere_in_water_um2_per_um3": {"400 to 700 nm": 10, "700 to 1350 nm": 16}, "mean_interband_ε2_from_800_to_2500_nm": 14}, "structure": {"cell": {"a": 4.438, "c": 8.771}, "sites": [["Ga", "2a", 0, 0, 0], ["Cr", "4e", 0, 0, 0.3337], ["O", "4f", 0.3102, 0.3102, 0], ["O", "8j", 0.2985, 0.2985, 0.329]], "relaxed_in": "r²SCAN+U (U = 1 eV on Cr)", "starting_structure": "a calculated one from the Alexandria database"}, "ground_state": {"method": "r²SCAN+U", "program": "dft", "energy_above_hull_meV_per_atom": 89, "magnetic_order": "ferromagnetic"}, "notes_on_the_results": {"notes": ["The free electrons' plasma energy is 1.40 eV (1.3 across c and 1.6 along c). The plasmon is given for light polarised along c, where the crystal conducts best. That polarisation's ε₁ first rises through zero at 0.56 eV, but with an ε₂ of 20 that is too damped to count as a plasmon. The lowest zero that is sharp, or has little loss, is the plasmon at 10.12 eV.", "Up to 8 eV, the mean ε₂ of the transitions between bands has local peaks of 7.1 at 4.6 eV and 7.0 at 5.8 eV. For light polarised along c, the ε₂ of the transitions between bands is already over 1 at 0.3 eV, the lowest energy that is looked at, so no onset is given. But it falls under 1 higher up. Counting only energies below 5 eV, it stays there longest from 2.47 eV, and that stretch ends at 2.97 eV. A clear window, in which it stays under 1 just above the plasmon, is looked for only where the plasmon lies under 5 eV.", "Between 0.5 and 5 eV, a small sphere of it in water absorbs with its most prominent peak at 1.66 eV, where its cross-section for each volume is 32 μm² per μm³ and ε is −1.8 + 4.1i for the polarisation that absorbs most. By 5 eV that cross-section has risen further, to 41. The sphere's plasmon needs ε₁ near −3.5 and a small ε₂.", "From 1.28 eV to 1.84 eV, ε₁ is negative for one polarisation and positive for another, and that is the widest of several such stretches. But to count as hyperbolic it has to be larger in size than ε₂ in both, and no such range is 0.05 eV wide. Within that stretch it comes nearest at 1.44 eV, where ε is −2.6 + 9.6i across c and 1.2 + 6.9i along c.", "The remaining notes are on the crystal's structure and ground state.", "The crystal comes out as a metal with its U, which suits insulators: a U favours moments, and an order of charges or orbitals that would open a gap can be missed."]}, "run_times": {"this_property": ["r²SCAN+U single point with independent-particle optics (18 atoms, 512 k-points, 162 bands, k·p interpolation between the k-points, spin-polarised): 1.9 min on 16 vCPUs (Intel Xeon)."]}}